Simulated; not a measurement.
{"formula": "La9In4", "space_group": "I4/m", "property": "relaxed structure and formation energy", "method": {"name": "r²SCAN", "program": "dft", "known_error": "On alloys and other crystals with few anions or none in our tests, it missed measured formation enthalpies by 0.05 eV per atom and volumes by 1.5% on average. Its competing phases and elements may have used any of our builds. Put on one zero, their energies agreed within 0.13 meV per atom in nine of ten, but about one magnetic run in fifty ended in another state."}, "notes": ["The hull is built from a list of measured and predicted phases of these elements, in the same method. Most of those were relaxed by a learned potential and then loosely by DFT, which in a few left the potential's cell as it was.", "The states at the Fermi level are averaged over about 0.1 eV.", "A label such as La1 counts that element's sites, in the structure's order.", "The formation energy is relative to double hcp La and tetragonal In.", "Our list of phases has no other structure of this formula, so none was compared."], "caution": "Some of these results are doubtful; see the notes after them.", "structure": {"cell": {"a": 12.93, "c": 5.291}, "sites": [["La", "2a", 0, 0, 0], ["La", "8h", 0.0945, 0.3746, 0], ["La", "8h", 0.3053, 0.5976, 0], ["In", "8h", 0.1119, 0.7712, 0]], "relaxed_in": "r²SCAN", "before_relaxation": {"source": "a calculated one, made by putting other elements into a structure from the Materials Project or the Crystallography Open Database and relaxing it with the learned potential PET-OMat", "space_group": "I4/m", "cell": {"a": 12.885, "c": 5.349}, "sites": [["La", "2a", 0, 0, 0], ["La", "8h", 0.0945, 0.3809, 0], ["La", "8h", 0.3088, 0.5986, 0], ["In", "8h", 0.1111, 0.7689, 0]]}}, "values": {"formation_energy_eV_per_atom": -0.44, "energy_above_hull_meV_per_atom": 23, "cohesive_energy_eV_per_atom": 3.9, "band_gap_eV": 0.0, "states_at_fermi_level_per_eV_per_atom": 1.08, "unenhanced_sommerfeld_coefficient_mJ_per_K2_per_mol_of_atoms": 2.55, "density_g_per_cm3": 6.42, "volume_Å3_per_atom": 34.02, "magnetic_order": "ferromagnetic", "kind_of_order_is_decided_in_this_method": false, "net_moment_μB_per_formula_unit": 0.86, "dimensions_of_bonding": 3, "is_polar": false, "nearest_neighbours_Å": {"La–In": 3.27}, "neighbours": {"La1": "4 In at 3.29 Å and 8 La at 3.86 Å [cuboctahedron]", "La2": "4 In (1 at 3.27, 2 at 3.50 and 1 at 3.82 Å) and 9 La at 3.52 to 4.08 Å", "La3": "5 In (2 at 3.32, 1 at 3.36 and 2 at 3.81 Å) and 8 La at 3.52 to 4.08 Å", "In": "10 La at 3.27 to 3.82 Å"}, "lowest_mixture_of_other_formulas": [{"formula": "La3In", "space_group": "P6_3/mmc", "share_of_atoms": 0.538, "formation_energy_eV_per_atom": -0.392, "structure_is_by_analogy": true}, {"formula": "La5In3", "space_group": "I4/mcm", "share_of_atoms": 0.462, "formation_energy_eV_per_atom": -0.547, "structure_is_by_analogy": true}], "energy_above_that_mixture_meV_per_atom": 23}, "notes_on_the_results": {"notes": ["DFT reaches this structure both by itself and after a learned potential has taken the relaxation's first steps. No distortion of lower symmetry was looked for, except any that an order of spins or orbitals brings, so the crystal may be unstable against one.", "The La₃In in the mixture lies 6 meV per atom below a measured form, which is in space group Pm-3m (COD 1538828).", "The magnetic order is undecided, since a rougher run with opposed spins, which are slight within the atomic spheres, ended near or below parallel spins and wasn't followed up. DFT often gives a metal weak moments that the real one lacks, so this one's may not be real."]}, "run_times": {"relaxation_and_ground_state": ["The learned potential PET-MAD, first guess at the structure, which DFT may not use (13 atoms): 14 s on 4 vCPUs (AMD EPYC).", "r²SCAN single point, 3 runs (13 atoms): from 25 s (160 k-points, light settings) to 39 s (24 k-points, spin-polarised) on 4 vCPUs (AMD EPYC), summing to 1.7 min.", "r²SCAN single point, 9 runs: from 10 s (13 atoms, 192 k-points) to 2.0 min (13 atoms, 160 k-points, spin-polarised, light settings) on 16 vCPUs (AMD EPYC), summing to 7.5 min.", "r²SCAN relaxation, 2 runs (13 atoms, spin-polarised): 71 s (45 k-points, 7 steps) and 72 s (81 k-points, 8 steps) on 16 vCPUs (AMD EPYC).", "r²SCAN single point with band energies (13 atoms, 192 k-points, bands at 101 k-points, spin-polarised): 65 s on 16 vCPUs (AMD EPYC).", "Together these used 3.0 vCPU-hours."]}}